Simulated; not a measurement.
{"formula": "Rb6InP3S14", "space_group": "C2/c", "property": "point defect", "of": {"defect": "O on S's site", "site": ["S", "8f", 0.075, 0.0473, 0.3519]}, "method": {"name": "r²SCAN+rVV10 supercell at one k-point, searched from several starting structures in PBEsol, corrected for its size, and set against HSE06's band edges", "program": "VASP 6.6.1, with our DFT code for the band edges and the permittivity, and pydefect 0.10.1 for the correction"}, "notes": ["An electron that might trap itself beside it wasn't sought. Only the nearest neighbours are listed, so longer bonds may be left out.", "The remaining notes are on the crystal's structure and ground state.", "The gap in r²SCAN+rVV10 is typically 20 to 30% too narrow, by our tests."], "caution": "Some of these results are doubtful; see the notes after them.", "structure": {"cell": {"a": 19.552, "b": 10.961, "c": 12.952, "beta": 107.24}, "sites": [["Rb", "8f", 0.0932, 0.118, 0.0877], ["Rb", "8f", 0.1171, 0.3183, 0.4891], ["Rb", "8f", 0.215, 0.1143, 0.852], ["In", "4e", 0, 0.632, 0.25], ["P", "4e", 0, 0.943, 0.25], ["P", "8f", 0.1938, 0.4678, 0.8294], ["S", "8f", 0.0435, 0.1756, 0.66], ["S", "8f", 0.0428, 0.4803, 0.1288], ["S", "8f", 0.075, 0.0473, 0.3519], ["S", "8f", 0.1257, 0.3921, 0.239], ["S", "8f", 0.1302, 0.3747, 0.9052], ["S", "8f", 0.2325, 0.3621, 0.7343], ["S", "8f", 0.233, 0.0707, 0.5667]], "relaxed_in": "r²SCAN+rVV10", "starting_structure": "a measured one from the Crystallography Open Database"}, "values": {"stable_charges": null, "transition_levels": null, "formation_energy_with_fermi_level_at_valence_band_top_eV": null, "formation_energy_with_fermi_level_in_mid_gap_eV": null}, "ground_state": {"method": "r²SCAN+rVV10", "program": "our DFT code", "energy_above_hull_meV_per_atom": 0, "magnetic_order": "none"}, "notes_on_the_results": {"notes": ["Charges from +2 to −2 were calculated, in a supercell of 48 atoms whose images lie 11.0 Å apart. There, at one mean-value k-point, away from Γ, VASP relaxed 17 defect structures with PBEsol, and then, with r²SCAN+rVV10, the best at each charge that the defect held. A relaxation stops, often at its first step in the second functional, once it is predicted to gain under 4 meV more in the first or 8 meV in the second, and that gain is counted. One that runs out of steps may have up to 50 meV left. The size correction (after Kumagai and Oba) uses a static permittivity of 6.1 to 8.3 by axis. Of three sites it is on the one that is lowest at a charge of 0, by 1.02 and 1.20 eV in PBEsol. Its other charges were started only there, and on another site its levels may differ. Of the seven sites that S has, only three were calculated.", "The band edges are HSE06's, by our DFT code, 3.1 eV apart. Aligned by the mean electrostatic potential, HSE06's valence-band top lies 0.42 eV below r²SCAN+rVV10's, and its conduction-band bottom 0.24 eV above r²SCAN+rVV10's, whose gap is 2.41 eV with the supercell's settings. Unless it is said below, a deep level stays put while those edges move, so its depth changes by that edge's shift.", "The defect's levels aren't settled, since at a charge of +2 the whole cell rearranged. Started from the same rearrangement, the perfect supercell gains nothing that matters in PBEsol, so the rearrangement is the defect's own, and reaches too far for this cell.", "The study goes on without counting those runs of the defect, so none of the numbers below is settled. That leaves no calculated state at a charge of +2, though one there may be stable. It may lie far lower, so any formation energy below may be far too high, and any charge beyond those that were calculated is a guess. As the Fermi level rises through the gap, the defect's charge goes from +1 to 0, then −1, then −2. (+1/0) lies 0.36 eV above the valence-band top and 2.70 eV below the conduction-band bottom: its hole traps itself on a pair of S that were 3.97 Å apart. That comes from the closed shell's own orbital, counted from the band edge, which avoids the self-interaction that spreads such a carrier. This level moves with that edge, so HSE06's shift is no part of its depth. In our tests a carrier that spreads this far over its neighbours came out 0.2 to 0.3 eV too deep in a cell of the usual size. This study doesn't try the perfect crystal, which may trap a hole as deeply by itself. (0/−1) lies 2.89 eV above the valence-band top and 0.17 eV below the conduction-band bottom. (−1/−2) lies 2.95 eV above the valence-band top and 0.11 eV below the conduction-band bottom.", "At a charge of 0, it has 1 P at 1.52 Å, where S had 1 P at 2.01 Å, and lies 0.5 Å off the site. At a charge of −1, with one unpaired electron and 44% of the atoms' spin on one In, it has 1 P at 1.53 Å, where S had 1 P at 2.01 Å, and lies 0.3 Å off the site. At a charge of −2, it has 1 P at 1.53 Å, where S had 1 P at 2.01 Å. At a charge of +1 the defect has the trapped hole. It is shared by two S, which close from 3.97 to 3.54 Å and hold 30% and 24% of its orbital.", "Formation energy, not settled: 0.24 eV with the Fermi level in mid-gap (−0.12 eV at the valence-band top and −0.03 eV at the conduction-band bottom), under the conditions of growth that favour the defect most, with chemical potentials, counted from the elements at 0 K, of −2.66 eV for O and 0.00 eV for S, in equilibrium with elemental S, solid Rb₃PS₄ from the Materials Project, solid RbInS₂ from the Materials Project and solid RbPO₃ from the Materials Project. Where the energy is below zero, the defect would form until it had moved the Fermi level.", "At a charge of +1 the defect can capture an electron from the conduction-band bottom, which frees 2.70 eV. Its luminescence isn't settled, since its levels aren't, so these numbers are only for information. The atoms then move, by 4.3 amu^½ Å in mass-weighted distance, and give 0.54 eV to phonons, so the emission peaks at 2.16 eV. Of that relaxation, 0.19 eV is the correction for the cell's size, mostly for the ions' polarisation beyond it. The motion and its forces are only those within the cell. By the forces that set off that motion, the phonons' mean energy is 31 meV, and so the Huang–Rhys factor is 17. That makes the band 0.30 eV wide at half its height in the cold, and 0.41 eV at 300 K. The two states' parabolas cross 2.2 eV up, which is the classical barrier to capture without light. Any error in HSE06's gap passes into these energies.", "At a charge of +2 at least one starting structure didn't settle, or rearranged the whole cell, and is left out. That near the conduction-band bottom, and at so high a charge, (−1/−2) may not lie in the gap at all, given the error of the correction for the cell's size.", "These further numbers aren't settled. A state at a charge of +2 isn't counted, since the whole cell rearranged. If it is counted, then by r²SCAN+rVV10's own states, at +2, 0, −1 and −2, without the trapped one, the uncounted state at a charge of +2 misses being stable by 0.90 eV."], "on_the_method": {"known_error": "This sort of defect wasn't checked systematically, but donors' levels deeper than 0.1 eV were 0.4 eV from measured ones on average, and anion vacancies' 0.6 eV; formation energies were 0.5 eV off for Schottky and Frenkel pairs, nearly all in halides, and a like calculation of neutral oxygen vacancies was 0.8 eV off."}}, "run_times": {"this_property": ["Our DFT code, r²SCAN single point, 2 runs (48 atoms): 12 s (15 k-points) and 24 s (30 k-points) on 16 vCPUs (AMD EPYC).", "Our DFT code, r²SCAN single point with band energies, 4 runs (48 atoms): from 16 s (15 k-points, bands at 6 k-points) to 37 s (18 k-points, bands at 4 k-points) on 16 vCPUs, summing to 1.8 min.", "Our DFT code, HSE06 single point with band energies (48 atoms, 4 k-points, bands at 1 k-point): 5.2 min on 32 vCPUs (Intel Xeon).", "Our DFT code, r²SCAN DFPT Γ-point phonons, permittivity and Born charges with their ground state (48 atoms, 15 k-points, further k-points of its own for the field's response): 9.5 min on 16 vCPUs (Intel Xeon).", "pydefect, finite-size charge corrections, 27 runs: 2 to 5 s each on 4 vCPUs, summing to 70 s.", "Its runs, timed or not, include those on the perfect crystal, and any on an element, but not those behind its hull of competing phases."]}}